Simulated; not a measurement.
{"step": "CNH2* → CNH* + H*", "face": "hexagonal MoSi₂(10-11)", "about": "Part of a network of reactions for the thermal atomic layer deposition of MoSi2 on itself. The slab was cut from the crystal at rev-vdW-DF2's lattice (a = 4.612, c = 6.600 Å), and is 6.8 Å thick, with its lowest 45% of atoms held and Si outermost. In rev-vdW-DF2 it had the lowest surface energy, by only 0.7%, of 24 endings of 6 low-index faces that aren't polar, each in its smallest cell, at chemical potentials midway between those of the film's equilibria with its two neighbouring solids. In rev-vdW-DF2's tests of this slab with Cl, CO and an adatom, a finer k-mesh than the energies' moved an energy of adsorption by up to 0.02 eV (1.5%), a wider cell (where the site was the same) by 0.02 eV (1.3%), and more held layers by 0.03 eV (2.0%), where the percentages are of those energies' mean size. The solid MoSi2 of a cycle's reactions is the usual form, against which this one's static energy is +0.028 eV an atom in rev-vdW-DF2. The film is taken to be this form of the crystal, though it may grow in another, or be amorphous.", "method": "Plane-wave PAW DFT in our DFT code. rev-vdW-DF2 made the structures and vibrations, from starts that learned potentials proposed, and r²SCAN+rVV10, optB88-vdW and RPBE are single points on those structures. optB88-vdW is close kin to rev-vdW-DF2, so their agreement shows little, and RPBE has no dispersion, so it binds large fragments too weakly. A star marks what is adsorbed. Each fragment is alone in its cell on a clean face, where a film that grows is crowded and rough. Energies are electronic, with no zero-point energy unless they say so. The slab is Mo18Si42, with its lowest 27 atoms held, in a cell of 1.07 nm² by 22.5 Å, with a dipole correction. Its k-mesh is 2×2 shifted for structures and 3×3 for energies, which are extrapolated from a Gaussian smearing of 0.2 eV. Each energy had a search for lower electronic states. rev-vdW-DF2's also tested for a magnet, and the other methods have spin only where it found one. Wavenumbers are with the slab held still, so by the reduced mass the stretch of a bond to one of its atoms is too low, by up to about half where that atom is much the lighter. Reactants and products are each at their lowest found, and apart, from runs that aren't among those timed here. Atoms count as bonded within 1.22 times the sum of their covalent radii plus 0.1 Å, and hollows of different stacking aren't told apart.", "search": "The learned potential PET-MAD began 18 scans and 40 guesses with the bonds half made, and refined the lowest, which it also tried at 24 other places. Another learned potential climbed from 32 copies of the lowest tops. DFT tried 4 of the lowest paths, and a lower one may exist. Moves between sites and conformers are taken to be faster than the step. One calculator jumped between all these structures, which is the likely cause of any warning on its trajectory's energy.", "known_errors": ["Against 15 barriers of small molecules on Ru, Rh, Ir and NiAl, derived from measurements (three are those of functionals that match molecular beams, one of them RPBE), the mean absolute error was 0.41 eV (46% of the mean size) in rev-vdW-DF2, 0.50 (55%) in r²SCAN+rVV10, 0.35 (39%) in optB88-vdW and 0.16 (18%) in RPBE. On average rev-vdW-DF2 put the 7 from the gas 0.56 eV (77%) too low, the 5 splittings on the surface 0.29 eV (31%) too low and the 3 recombinations 0.28 eV (22%) too high. In rev-vdW-DF2, 29 differences between them of over 0.2 eV (0.87 on average) were 58% off, and 86% had the right sign. So rev-vdW-DF2 missed our pass mark (0.2 eV and 25%, with differences under 50% off and 85% right in sign). RPBE met it. Trends between faces are barely tested. No measured case had a halogen, a precursor or a large ligand, or was on Mo or a silicide.", "A random 162 steps were searched again on PET-MAD alone, about three times as hard and from another seed. In rev-vdW-DF2 its top was over 0.1 eV lower (about 14% of a typical barrier) in 24, and that much higher in 11. Only 10 of the lower ones were converged saddles that lead to the products, and those were at most 0.5 eV lower.", "As a test of the program alone, VASP made r²SCAN+rVV10 single points on the same structures for 1099 steps of smaller fragments without spin. Its barriers differed from our DFT code's by a mean 0.004 eV (0.6% of their mean size), and by at most 0.03."], "outcome": "The top is a saddle that was converged on DFT's forces, with a negative curvature along its mode. DFT relaxations from its two sides gave the structures before and after it. Those could stop at 0.05 eV/Å, so either may be a shelf and no true minimum.", "top_above_the_reactants_eV": {"rev-vdW-DF2": 1.12, "r²SCAN+rVV10": 1.13, "optB88-vdW": 1.15, "RPBE": 1.24, "range": "0.12 eV, 10% of their mean size (0.03 eV without RPBE)"}, "reaction_energy_eV": {"rev-vdW-DF2": -0.31, "r²SCAN+rVV10": -0.45, "optB88-vdW": -0.29, "RPBE": 0.04, "range": "0.49 eV, 180% of their mean size (0.16 eV without RPBE)", "signs": "differ, but only by RPBE's"}, "rates": {"about": "By transition-state theory, at kT/h over the highest in free energy of the top and the two sides, with no tunnelling, diffusion or count of equivalent paths. Where two fragments meet, a constant is per site, and is to be multiplied by both coverages. The adsorbate's atoms vibrate harmonically on a rigid slab, with imaginary modes and those under 50 cm⁻¹ raised to that, which understates the entropy of what is loosely bound.", "°C": [200, 300, 400], "forward": {"rev-vdW-DF2_zero_point_change_to_the_top_eV": -0.2, "rev-vdW-DF2_prefactor_over_the_top_at_300_°C_per_s": "2.6e+12", "log10_rate_constant_per_s": {"rev-vdW-DF2": [2.6, 4.3, 5.6], "r²SCAN+rVV10": [2.5, 4.3, 5.5], "optB88-vdW": [2.3, 4.1, 5.4], "RPBE": [1.4, 3.3, 4.7], "range": [1.2, 1.0, 0.9], "range_without_RPBE": [0.3, 0.2, 0.2]}}, "backward": {"rev-vdW-DF2_zero_point_change_to_the_top_eV": -0.09, "rev-vdW-DF2_prefactor_over_the_top_at_300_°C_per_s": "2.0e+13", "log10_rate_constant_per_s": {"rev-vdW-DF2": [-1.0, 1.6, 3.4], "r²SCAN+rVV10": [-2.7, 0.2, 2.2], "optB88-vdW": [-1.2, 1.4, 3.3], "RPBE": [1.5, 3.6, 5.1], "range": [4.2, 3.4, 2.9], "range_without_RPBE": [1.7, 1.4, 1.2]}}}, "in_rev-vdW-DF2": {"apart": {"CNH2*": "C to 1 Mo and 1 Si", "CNH*": "C to 1 Mo and 2 Si; N to 1 Mo and 1 Si", "H*": "H to 1 Mo and 1 Si"}, "along_the_path": {"before": {"eV_against_the_top_on_the_structures_mesh": -1.03, "parting_N2–H4_Å": 1.02, "bonded": "C to 1 Mo and 2 Si; N to 1 Mo"}, "top": {"eV_against_the_top_on_the_structures_mesh": 0.0, "parting_N2–H4_Å": 1.49, "bonded": "C to 1 Mo and 2 Si; N to 1 Mo; H to 1 Mo and 1 Si"}, "after": {"eV_against_the_top_on_the_structures_mesh": -0.1, "parting_N2–H4_Å": 1.95, "bonded": "C to 1 Mo and 2 Si; N to 1 Mo; H to 1 Mo and 1 Si"}}, "at_the_top": {"bonds_to_the_slab_Å": {"C1–Si(s)": [1.93, 1.93], "C1–Mo(s)": [2.27], "N2–Mo(s)": [2.46], "H4–Si(s)": [1.79], "H4–Mo(s)": [2.04]}, "own_bonds_Å": {"C1–N2": 1.35, "N2–H3": 1.04}, "bader_charge_e": -1.64, "bader_charges_e": {"C1": -0.86, "N2": -1.0, "H3": 0.35, "H4": -0.13}, "work_function_eV": {"clean": 5.07, "with_it": 4.83}, "d_band_centre_of_the_bonded_atoms_when_clean_eV": -0.1, "largest_move_of_a_slab_atom_Å": 0.37, "wavenumbers_cm-1": "927i 225 312 360 483 595 706 920 982 1222 1277 3231", "structure_Å": "C1 0.00 0.00 0.55; N2 -1.03 -0.54 1.24; H3 -1.66 0.18 1.63; H4 -2.02 -1.38 0.52; Mo(s) -1.34 -0.52 -1.20; Si(s) 1.15 -1.11 -0.52; Si(s) 0.01 1.88 0.11; Si(s) -3.65 -1.92 0.03"}}, "run_times": ["a search for a fragment's poses with the learned potential PET-MAD (64 atoms): 123 s on 16 vCPUs (AMD EPYC).", "a search for a step's saddles with the learned potential PET-MAD (64 atoms): 279 s on 16 vCPUs (Intel Xeon).", "rev-vdW-DF2 search for a saddle and its ends in our DFT code, with the learned potential PET-MAD choosing the steps, 2 runs (64 atoms): 222 to 594 s each on 16 vCPUs (AMD EPYC).", "rev-vdW-DF2 relaxation of a slab in our DFT code (60 atoms): 35 s on 16 vCPUs (Intel Xeon).", "rev-vdW-DF2 single point on a slab in our DFT code, with a search for lower electronic states, 3 runs (60 to 64 atoms): 17 to 202 s each on 16 vCPUs (AMD EPYC).", "r²SCAN+rVV10 single point on a slab in our DFT code, with a search for lower electronic states, 2 runs (60 to 64 atoms): 61 to 84 s each on 16 vCPUs (AMD EPYC).", "optB88-vdW single point on a slab in our DFT code, with a search for lower electronic states, 2 runs (60 to 64 atoms): 86 to 101 s each on 16 vCPUs (Intel Xeon).", "RPBE single point on a slab in our DFT code, with a search for lower electronic states, 2 runs (60 to 64 atoms): 34 to 69 s each on 16 vCPUs (Intel Xeon).", "searches for saddles and their ends with a learned potential, and not DFT (64 atoms): 24 s on one shared H100.", "rev-vdW-DF2 force constants of an adsorbate by finite differences in our DFT code (64 atoms): 219 s on 16 vCPUs (Intel Xeon)."]}